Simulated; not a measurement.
{"formula": "MgGa2TeO6", "space_group": "C2/c", "property": "Seebeck coefficient against doping and temperature", "of": {"carriers": "electrons"}, "method": {"name": "Boltzmann equation at a constant relaxation time, on HSE06's bands with spin–orbit coupling, as our own script fitted them to its levels and r²SCAN's", "program": "The DFT code and BoltzTraP2 26.3.1", "known_error": "In our only tests with gaps over 1 eV in r²SCAN, on three oxides and TiCoSb, whose gaps reach 2.2 eV, it fell short of all 14 measured coefficients, typically by a third."}, "notes": ["BoltzTraP2 interpolated the bands from 254 k-points that symmetry leaves distinct, and misses further points near the edges by about 2 meV.", "Each mass is that of one parabolic band with as many electrons and the same conductivity or Seebeck coefficient.", "The values without an axis are for grains of all orientations side by side. In so low a symmetry the axes are the conductivity's principal ones, which are found anew at each doping and temperature.", "While one sign of carrier conducts, the coefficient depends on how the relaxation time changes with energy, and not on its length. The second set of values has scattering in proportion to the density of states, which in doped crystals missed measurements by more, nearly always falling short, and sometimes had the wrong sign.", "The highest power factor is sought among the dopings of 10¹⁷ to 10²¹ per cm³ that give the coefficient the carriers' own sign, and leave the Fermi level within 0.5 eV of the gap.", "Doping only moves the Fermi level in the static crystal's bands, which is crude at 10²¹ per cm³. Phonon drag and polarons are left out, and whether the crystal can be so doped or so heated isn't calculated.", "The remaining notes are on the crystal's structure and ground state.", "The gap in r²SCAN is typically 20 to 30% too narrow, by our tests."], "structure": {"cell": {"a": 10.369, "b": 8.609, "c": 5.509, "beta": 103.03}, "sites": [["Mg", "4e", 0, 0.0926, 0.25], ["Ga", "8f", 0.2126, 0.4009, 0.2628], ["Te", "4e", 0, 0.7174, 0.25], ["O", "8f", 0.0994, 0.1075, 0.6406], ["O", "8f", 0.1173, 0.2358, 0.1021], ["O", "8f", 0.1658, 0.4303, 0.559]], "relaxed_in": "r²SCAN", "starting_structure": "a calculated one from the Alexandria database"}, "values": {"net_doping_per_cm3": [1e+18, 1e+19, 1e+20, 1e+21], "seebeck_coefficient_microvolt_per_K": {"300 K": [-533, -336, -150, -37], "600 K": [-616, -418, -225, -69], "900 K": [-664, -465, -270, -94]}, "seebeck_coefficient_with_scattering_by_density_of_states_microvolt_per_K": {"300 K": [-495, -299, -118, -9], "600 K": [-573, -375, -182, -32], "900 K": [-617, -419, -223, -53]}, "seebeck_coefficient_by_axis_microvolt_per_K": {"best conducting": {"300 K": [-534, -336, -151, -40], "600 K": [-618, -420, -227, -75], "900 K": [-667, -469, -274, -100]}, "second": {"300 K": [-526, -329, -142, -19], "600 K": [-601, -403, -209, -39], "900 K": [-640, -442, -245, -58]}, "third": {"300 K": [-568, -370, -179, -58], "600 K": [-658, -460, -265, -99], "900 K": [-708, -510, -312, -125]}}, "conductivity_over_relaxation_time_1e18_per_ohm_m_s": {"300 K": [0.029, 0.29, 2.9, 23], "600 K": [0.027, 0.27, 2.7, 22], "900 K": [0.025, 0.25, 2.5, 20]}, "conductivity_over_relaxation_time_by_axis_1e18_per_ohm_m_s": {"best conducting": {"300 K": [0.047, 0.47, 4.6, 39], "600 K": [0.045, 0.44, 4.4, 37], "900 K": [0.041, 0.41, 4.1, 35]}, "second": {"300 K": [0.034, 0.34, 3.2, 20], "600 K": [0.029, 0.29, 2.8, 17], "900 K": [0.024, 0.24, 2.3, 15]}, "third": {"300 K": [0.0066, 0.067, 0.76, 11], "600 K": [0.0084, 0.084, 0.89, 11], "900 K": [0.0094, 0.095, 0.97, 11]}}, "fermi_level_above_the_conduction_band_bottom_eV": {"300 K": [-0.1, -0.04, 0.04, 0.25], "600 K": [-0.25, -0.13, 0.0, 0.23], "900 K": [-0.42, -0.24, -0.05, 0.22]}, "conductivity_mass_in_electron_masses": {"300 K": [0.96, 0.97, 0.98, 1.2], "600 K": [1.0, 1.0, 1.1, 1.3], "900 K": [1.1, 1.1, 1.1, 1.4]}, "seebeck_mass_in_electron_masses": {"300 K": [1.4, 1.4, 1.3, 1.2], "600 K": [1.3, 1.3, 1.3, 1.2], "900 K": [1.2, 1.2, 1.2, 1.1]}, "highest_power_factor_over_relaxation_time_1e10_W_per_m_K2_s": {"300 K": 6.5, "600 K": 16, "900 K": 23}, "doping_at_that_power_factor_per_cm3": {"300 K": 1e+20, "600 K": 3e+20, "900 K": 4e+20}, "seebeck_coefficient_at_that_power_factor_microvolt_per_K": {"300 K": -145, "600 K": -151, "900 K": -165}, "gap_of_these_bands_eV": 4.23}, "ground_state": {"method": "r²SCAN", "program": "dft", "energy_above_hull_meV_per_atom": 57, "magnetic_order": "none"}, "notes_on_the_results": {"notes": ["The bands are r²SCAN's, corrected by a fit to HSE06's own levels at 38 k-points. Near the edges the fit misses a point that is left out of it by about 4 meV, on average.", "The bands have a gap of 4.23 eV, against a gap of 3.41 eV in r²SCAN with spin–orbit coupling.", "Within 0.3 eV of their bottom, the conduction bands have minima at the zone-boundary point k = (1, 0, 0) (one valley). Here k is in the reciprocal axes of the conventional cell. Valleys with a barrier of under 15 meV between them count as one."]}, "run_times": {"this_property": ["r²SCAN+SOC single point with band energies, 6 runs (20 atoms, 48 k-points): from 19 s (bands at 55 k-points) to 99 s (bands at 74 k-points) on 16 vCPUs, summing to 4.6 min.", "Gaussian-process model of a hybrid's correction to the bands, 3 runs: 1 to 2 s each on 4 vCPUs (AMD EPYC), summing to 4 s.", "HSE06+SOC single point with band energies, 3 runs (20 atoms, 18 k-points, light settings): from 75 s (bands at 12 k-points) to 3.9 min (bands at 9 k-points) on 16 vCPUs, summing to 8.9 min.", "BoltzTraP2, band interpolation and Boltzmann transport (20 atoms, 5 bands, 254 irreducible k-points): 6 s on 4 vCPUs (AMD EPYC).", "BoltzTraP2, band interpolation and search for valleys (20 atoms, 5 bands, 254 irreducible k-points): 3 s on 4 vCPUs (AMD EPYC).", "Together these used 3.6 vCPU-hours."]}}